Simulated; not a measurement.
{"formula": "Sr3I5Br", "space_group": "P2/m", "property": "relaxed structure and formation energy", "method": {"name": "r²SCAN+rVV10", "program": "our DFT code"}, "notes": ["The values with spin–orbit coupling rest on a further run, with no atom moved. All the others leave it out. In our tests on six compounds, our DFT code and VASP differed by 0.01 eV per atom on average in the coupling's effect on the formation energy.", "The hull is built from a list of measured and predicted phases of these elements, in the same method. Most of those were relaxed by a learned potential and then loosely by DFT, which in a few left the potential's cell as it was.", "A label such as Sr1 counts that element's sites, in the structure's order.", "Our list of phases has no other structure of this formula, so none was compared.", "The gap of a halide in r²SCAN+rVV10 is typically 25 to 35% too narrow, by our tests.", "With spin–orbit coupling a gap in r²SCAN+rVV10 is usually too narrow, so it needn't be nearer the real one than the gap without."], "caution": "Some of these results are doubtful; see the notes after them.", "values": {"formation_energy_eV_per_atom": -1.984, "energy_above_hull_meV_per_atom": 50, "cohesive_energy_eV_per_atom": 3.6, "band_gap_eV": 4.16, "gap_is_direct": true, "least_direct_gap_eV": 4.16, "density_g_per_cm3": 4.0, "volume_Å3_per_atom": 45.04, "magnetic_order": "none", "formation_energy_with_spin_orbit_eV_per_atom": -1.967, "band_gap_with_spin_orbit_eV": 3.98, "least_direct_gap_with_spin_orbit_eV": 3.98, "dimensions_of_bonding": 3, "is_polar": false, "nearest_neighbours_Å": {"Sr–Br": 3.02, "Sr–I": 3.26}, "neighbours": {"Sr1 and Sr2": "6 I at 3.26 to 3.27 Å [SrI₆ octahedron, angles 84 to 96°]", "Sr3": "2 Br at 3.05 Å and 4 I (3 at 3.27 and 1 at 3.29 Å) [SrBr₂I₄ octahedron, angles 79 to 105°]", "Sr4": "1 Br at 3.02 Å and 5 I (4 at 3.27 and 1 at 3.28 Å) [SrBrI₅ octahedron, angles 84 to 95°]", "I1, I2, I3, I4 and I5": "3 Sr at 3.26 to 3.29 Å", "Br": "3 Sr (1 at 3.02 and 2 at 3.05 Å)"}, "lowest_mixture_of_other_formulas": [{"formula": "SrI2", "space_group": "Pnma", "share_of_atoms": 0.667, "formation_energy_eV_per_atom": -1.944, "structure_is_from": "the Materials Project"}, {"formula": "SrIBr", "space_group": "Pnma", "share_of_atoms": 0.333, "formation_energy_eV_per_atom": -2.214, "structure_is_from": "our own calculations"}], "energy_above_that_mixture_meV_per_atom": 50}, "structure": {"cell": {"a": 7.438, "b": 4.838, "c": 22.542, "beta": 91.99}, "sites": [["Sr", "1a", 0, 0, 0], ["Sr", "1h", 0.5, 0.5, 0.5], ["Sr", "2m", 0.0223, 0, 0.6677], ["Sr", "2n", 0.4809, 0.5, 0.8272], ["I", "2m", 0.2416, 0, 0.8819], ["I", "2m", 0.2988, 0, 0.2355], ["I", "2m", 0.3795, 0, 0.5873], ["I", "2n", 0.13, 0.5, 0.4178], ["I", "2n", 0.252, 0.5, 0.0542], ["Br", "2n", 0.1915, 0.5, 0.7299]], "relaxed_in": "r²SCAN+rVV10", "before_relaxation": {"source": "a calculated one from the Alexandria database", "space_group": "P2/m", "cell": {"a": 7.641, "b": 4.928, "c": 22.982, "beta": 91.89}, "sites": [["Sr", "1a", 0, 0, 0], ["Sr", "1h", 0.5, 0.5, 0.5], ["Sr", "2m", 0.0183, 0, 0.6727], ["Sr", "2n", 0.4829, 0.5, 0.8284], ["I", "2m", 0.267, 0, 0.8886], ["I", "2m", 0.3107, 0, 0.2361], ["I", "2m", 0.3248, 0, 0.5733], ["I", "2n", 0.1717, 0.5, 0.4025], ["I", "2n", 0.2266, 0.5, 0.0609], ["Br", "2n", 0.193, 0.5, 0.7313]]}}, "notes_on_the_results": {"notes": ["DFT reaches this structure both by itself and after a learned potential has taken the relaxation's first steps. No distortion of lower symmetry was looked for, except any that an order of spins or orbitals brings, so the crystal may be unstable against one.", "The crystal's relaxation moved far from the starting structure.", "Through their 6 I, Sr1 and Sr2 each share edges with 2 Sr, and corners with 8 Sr (Sr–I–Sr 125 to 129°). Through its 4 I and 2 Br, Sr3 shares edges with 2 Sr, and corners with 8 Sr (Sr–Br/I–Sr 125 to 132°). Through its 5 I and 1 Br, Sr4 shares edges with 2 Sr, and corners with 8 Sr (Sr–Br/I–Sr 127 to 132°).", "The formation energy is relative to fcc Sr (ferromagnetic in r²SCAN+rVV10, unlike the real metal; the moments lower that metal by about 8 meV per Sr atom), solid I₂ and solid Br₂.", "No moments survive from a start with parallel spins.", "The band gap is direct, at Γ."], "on_the_method": {"known_error": "On compounds with a large volume per atom in our tests, it missed measured formation enthalpies by 0.06 eV per atom and volumes by 1.7% on average. Its competing phases and elements may have used any of our builds. Put on one zero, their energies agreed within 0.13 meV per atom in nine of ten, but about one magnetic run in fifty ended in another state."}}, "run_times": {"relaxation_and_ground_state": ["The learned potential PET-MAD, first guess at the structure, which DFT may not use (18 atoms): 10 s on 4 vCPUs (AMD EPYC).", "Our DFT code, r²SCAN+rVV10 single point, 2 runs (18 atoms, 15 k-points, spin-polarised): 9 to 14 s each on 16 vCPUs (Intel Xeon).", "Our DFT code, r²SCAN+rVV10 single point (18 atoms, 12 k-points): 22 s on 4 vCPUs (Intel Xeon).", "Our DFT code, r²SCAN+rVV10 relaxation, 3 runs (18 atoms): from 20 s (12 k-points, 6 steps) to 27 s (15 k-points, 6 steps) on 16 vCPUs (Intel Xeon), summing to 70 s.", "Our DFT code, r²SCAN+rVV10 single point with band energies, 3 runs (18 atoms, 15 k-points): from 20 s (bands at 20 k-points) to 43 s (bands at 12 k-points) on 16 vCPUs (Intel Xeon), summing to 89 s.", "Our DFT code, r²SCAN+rVV10+SOC single point with band energies, 2 runs (18 atoms, 12 k-points): 27 s (bands at 12 k-points) and 37 s (with a search for the band edges over many further k-points) on 16 vCPUs (Intel Xeon).", "Together these used 68 vCPU-minutes."]}}